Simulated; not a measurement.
{"formula": "Ba4PtGa3", "space_group": "Pmm2", "property": "electron–phonon coupling and superconductivity", "method": {"name": "Harmonic phonons and their coupling to the electrons by linear response in PBEsol, with spin–orbit coupling, and then the isotropic Eliashberg equations, with an assumed μ* of 0.13, the conventional value (arXiv:cond-mat/9604124), which we take at the phonons' root mean square energy", "program": "dft", "known_error": "In our tests on 11 heavy superconductors it gave 0.4 to 3.4 times the measured transition temperatures, and typically 0.8 times."}, "notes": ["The mesh of phonons stands for a supercell 11 Å wide. The electrons' smearing of 0.4 eV, with which the phonons were calculated, can hide a weak charge-density wave. For the sums over the Fermi surface, the phonons and their coupling were interpolated onto a much denser mesh.", "Our own script gets the gap at 0 K, which is Δ and not 2Δ, from the isotropic transition by Mitrović's fit, the coherence length from that gap, and the penetration depth from λ and the plasma energy, as means over directions for a crystal without defects.", "It's in PBEsol since we don't run r²SCAN's linear response with spin–orbit coupling."], "caution": "Some of these results are doubtful; see the notes after them.", "structure": {"cell": {"a": 4.499, "b": 5.187, "c": 11.531}, "sites": [["Ba", "1a", 0, 0, 0], ["Ba", "1b", 0, 0.5, 0.4815], ["Ba", "1c", 0.5, 0, 0.7017], ["Ba", "1d", 0.5, 0.5, 0.1966], ["Pt", "1a", 0, 0, 0.2908], ["Ga", "1b", 0, 0.5, 0.7937], ["Ga", "1c", 0.5, 0, 0.3865], ["Ga", "1d", 0.5, 0.5, 0.8993]], "relaxed_in": "r²SCAN", "starting_structure": "a calculated one from the Alexandria database"}, "values": {"electron_phonon_coupling_lambda": 0.81, "lambda_by_the_element_that_moves": {"Ba": 0.46, "Pt": 0.14, "Ga": 0.21}, "three_lowest_branches_share_of_lambda_percent": 25, "most_strongly_coupled_share_of_the_zone_that_gives_half_of_lambda_percent": 41, "superconducting_temperature_K": 2.8, "superconducting_temperature_at_other_mu_star_K": {"0.10": 3.5, "0.16": 2.1}, "superconducting_temperature_anisotropic_K": 2.8, "superconducting_temperature_by_mcmillans_formula_K": 2.9, "superconducting_temperature_by_allen_and_dynes_formula_K": 3.1, "superconducting_gap_meV": 0.44, "gap_spread_percent": 37, "london_penetration_depth_nm": 120, "coherence_length_nm": 71, "sommerfeld_coefficient_with_phonon_enhancement_mJ_per_K2_per_mol_of_formula_units": 29, "states_of_both_spins_at_fermi_level_per_eV_per_atom": 0.85, "plasma_energy_eV": 2.2, "root_mean_square_fermi_speed_1e6_m_per_s": 0.27, "coupling_weighted_logarithmic_mean_phonon_energy_meV": 6.6, "coupling_weighted_root_mean_square_phonon_energy_meV": 8.6, "lambda_times_mean_square_phonon_energy_meV2": 59, "phonon_energy_below_which_half_of_lambda_lies_meV": 6.6, "highest_phonon_energy_meV": 25}, "ground_state": {"method": "r²SCAN", "program": "dft", "energy_above_hull_meV_per_atom": 44, "magnetic_order": "none"}, "notes_on_the_results": {"notes": ["The values aren't for the structure given, but for the one to which it relaxes again in PBEsol without spin–orbit coupling, where its volume is 5.0% smaller.", "The density of states is averaged over much less than 0.1 eV, and a mean over that range differs from it.", "The anisotropic transition temperature is from equations that let the gap vary over the Fermi surface, and follow the density of states away from the Fermi level. At a quarter of that temperature, the middle 90% of the states at the Fermi level have gaps of 0.37 to 0.53 meV, a spread of 37% of their mean.", "With an eighth of the points on the mesh for the Fermi surface, λ comes out within 1%, and the transition within 0.1 K. The full mesh's density of states is within 3% of the converged one. The phonons' own mesh wasn't refined. The phonons were calculated directly at none of the wavevectors that would double the primitive cell, so an instability there could be missed."]}, "run_times": {"this_property": ["PBEsol single point, 2 runs (8 atoms): 10 s (40 k-points) and 29 s (336 k-points) on 4 vCPUs (Intel Xeon).", "PBEsol relaxation (8 atoms, 168 k-points, 6 steps): 38 s on 4 vCPUs (Intel Xeon).", "PBEsol+SOC DFPT electron–phonon coupling with its ground state, Boltzmann resistivity and Eliashberg equations (8 atoms, 243 k-points, 9-point q-mesh, 4,608-point fine k- and q-mesh): 97 min on 60 vCPUs (Intel Xeon).", "Together these used 97 vCPU-hours."]}}